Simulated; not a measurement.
{"formula": "SrMg2PtSn", "space_group": "I4mm", "property": "orbital make-up of the electronic states", "method": {"name": "r²SCAN, with Löwdin's projections of the states", "program": "our DFT code", "known_error": "In our tests on 61 crystals, our DFT code and VASP agreed within 0.05 eV on a centre and 1 point on a share nine times in ten, but another choice of orbitals often changes a share by 10 to 60% of itself, and typically moves a centre by 0.1 eV, or by 0.3 for an early metal's d and 0.7 for a metal's p."}, "notes": ["Our DFT code projects the states on free atoms' orbitals, made orthogonal by Löwdin's method, and our own script averages over energy, so counts and shares are approximate.", "A shell's centre is the mean energy of the middle 80% of its filled states, over all its element's atoms, and its marks are the means around their 10% and 90% points. Its count includes its share of the bonds, so a formally empty shell has one too.", "Energies are from the Fermi level, and states are counted down to −12 eV, or −17 for Sn 5s and Sn 5p. A shell may have gaps between its marks, so its centre is a mean and needn't be a level. Weight in a distant band can pull a mark far out, and the centre too.", "Densities of states are of both spins, and are converged to about 5%, except beside narrow peaks and in dips. Those at the Fermi level are averaged over about 0.1 eV, so beside a steep edge they take in its tail.", "The rest of the states lies in shells that aren't named, such as most elements' outer s, or in no orbital, as between the atoms. Most metals' empty p shells aren't projected on, so their neighbours' counts and shares take in part of that weight.", "The empty d shell of Sr is projected on for the shares, and not for the counts.", "The d shell of Sr is wide enough to take in part of the neighbours' states, so its weight at the Fermi level can be too high.", "These states are calculated without spin–orbit coupling, which would split Pt 5d and Sn 5p."], "values": {"filled_shells": {"Pt 5d": {"electrons_per_atom": 9.5, "centre_eV": -2.94, "lower_mark_eV": -3.5, "upper_mark_eV": -2.0}, "Sn 5s": {"electrons_per_atom": 1.7, "centre_eV": -7.23, "lower_mark_eV": -8.2, "upper_mark_eV": -2.8}, "Sn 5p": {"electrons_per_atom": 4.0, "centre_eV": -1.91, "lower_mark_eV": -4.2, "upper_mark_eV": -0.3}}, "states_at_the_fermi_level_per_eV_per_atom": 0.52, "mean_states_per_eV_per_atom_in_ranges_from_the_fermi_level": {"−1.5 to 0 eV": 0.49, "−0.3 to 0 eV": 0.55, "0 to 0.3 eV": 0.45, "0 to 1.5 eV": 0.36}, "shares_at_the_fermi_level_percent": {"Sn 5p": 38, "Sr 4d": 24, "Pt 5d": 9, "Sn 5s": 1, "the rest": 28}, "states_at_the_fermi_level_per_eV_per_atom_of_its_element": {"Sr 4d": 0.63, "Pt 5d": 0.23, "Sn 5s": 0.034, "Sn 5p": 0.98}}, "structure": {"cell": {"a": 4.582, "c": 11.786}, "sites": [["Sr", "2a", 0, 0, 0], ["Mg", "4b", 0, 0.5, 0.2417], ["Pt", "2a", 0, 0, 0.6219], ["Sn", "2a", 0, 0, 0.3977]], "relaxed_in": "r²SCAN", "starting_structure": "a calculated one from the Open Quantum Materials Database"}, "ground_state": {"method": "r²SCAN", "program": "our DFT code", "energy_above_hull_meV_per_atom": 106, "magnetic_order": "none"}, "notes_on_the_results": {"notes": ["Within 1.5 eV of the Fermi level the density of states, per eV and atom and averaged over about 0.1 eV, is highest (0.68) at −0.90 eV. It stays above half of that from −1.13 to +1.13 eV. Within 1.5 eV of the Fermi level it is lowest (0.27) at +1.45 eV."]}, "run_times": {"this_property": ["Our DFT code, r²SCAN single point with density of states, 2 runs (5 atoms, 8×8×8 k-mesh, 15×15×15 k-mesh for the density of states): 42 to 68 s each on 4 vCPUs (AMD EPYC).", "Of these, the runs added for the analysis of the shells (methods run: r²SCAN) used 2.8 vCPU-minutes.", "Of these, the runs added for the analysis of the Fermi level (methods run: r²SCAN) used 4.5 vCPU-minutes.", "A calculation may also rest on runs that weren't added for it."]}}